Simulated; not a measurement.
{"formula": "YCu8In3", "space_group": "R3m", "property": "plasma frequency and Fermi velocity", "method": {"name": "r²SCAN", "program": "The DFT code and BoltzTraP2 26.3.1", "known_error": "In our tests on 28 metals, its plasma frequencies missed the measured ones by 13% in the median and were mostly too high, most of all in the magnets Fe and FeSn, at 1.7 and 2.6 times the measured."}, "notes": ["BoltzTraP2 interpolated the bands from 290 irreducible k-points. The sums over the Fermi surface are at 300 K, without spin–orbit coupling. The plasma frequency is Drude's, unscreened. All electrons are taken to have one mean free path λ, which isn't calculated. Correlations that make electrons heavier are left out."], "structure": {"cell": {"a": 5.024, "c": 24.829}, "sites": [["Y", "3a", 0, 0, 0], ["Cu", "3a", 0, 0, 0.1872], ["Cu", "3a", 0, 0, 0.6879], ["Cu", "9b", 0.1657, 0.8343, 0.772], ["Cu", "9b", 0.1675, 0.8325, 0.269], ["In", "3a", 0, 0, 0.3779], ["In", "3a", 0, 0, 0.4997], ["In", "3a", 0, 0, 0.8738]], "relaxed_in": "r²SCAN", "starting_structure": "a calculated one from the Alexandria database"}, "values": {"plasma_frequency_eV": 3.68, "rms_fermi_velocity_1e5_m_per_s": 6.45, "resistivity_times_mean_free_path_1e-16_ohm_m2": 24.6, "lowest_plasma_frequency_eV": 3.4, "highest_plasma_frequency_eV": 3.82, "resistivity_times_mean_free_path_along_best_axis_1e-16_ohm_m2": 23.1, "resistivity_times_mean_free_path_along_worst_axis_1e-16_ohm_m2": 28.1}, "ground_state": {"method": "r²SCAN", "program": "dft", "energy_above_hull_meV_per_atom": 12, "magnetic_order": "none"}, "notes_on_the_results": {"notes": ["The plasma frequency is 3.82 eV in the ab plane and 3.40 along c, with a root mean square of 3.68. On their own k-mesh, these sums have 0.19 states per eV and atom at the Fermi level.", "The resistivity times λ is 23.1 × 10⁻¹⁶ Ω m² in the ab plane and 28.1 along c, with a harmonic mean of 24.6."]}, "run_times": {"this_property": ["r²SCAN single point with band energies (12 atoms, 256 k-points, bands at 58 k-points): 36 s on 4 vCPUs (AMD EPYC).", "r²SCAN single point with band energies, 4 runs (12 atoms, 256 k-points): from 15 s (bands at 132 k-points) to 36 s (bands at 320 k-points) on 16 vCPUs (AMD EPYC), summing to 1.9 min.", "BoltzTraP2, band interpolation and Boltzmann transport, 3 runs (12 atoms, 3 bands): from 7 s (132 irreducible k-points) to 8 s (58 irreducible k-points) on 4 vCPUs (AMD EPYC), summing to 22 s.", "Together these used 35 vCPU-minutes."]}}